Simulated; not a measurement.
{"formula": "Y2Fe7", "space_group": "R-3m", "property": "magnetic moments under pressure", "method": {"name": "r²SCAN, from cells of slightly less and more volume with the shape and atoms relaxed, at 0 K", "program": "dft", "known_error": "In our tests of r²SCAN on three strongly magnetic metals, the net moment's fall with pressure was within 12% of the measured one in two of them, but three times too small in YFe₂, and in 29 crystals whose d ln m/d ln V was 1 or more, another meta-GGA found no magnetic order in half, and typically differed by a factor of two in the rest."}, "notes": ["The remaining notes are on the crystal's structure and ground state.", "r²SCAN puts the magnetic metals Cr, Fe and Co too low in energy beside many of their compounds, so one that has been made can seem unstable, most of all where that element is among its competing phases.", "r²SCAN can give a metal moments that are too large, or that the real one lacks, and can choose the wrong order."], "structure": {"cell": {"a": 5.177, "c": 36.036}, "sites": [["Y", "6c", 0, 0, 0.3503], ["Y", "6c", 0, 0, 0.448], ["Fe", "3a", 0, 0, 0], ["Fe", "6c", 0, 0, 0.1125], ["Fe", "6c", 0, 0, 0.2214], ["Fe", "9d", 0.5, 0, 0.5], ["Fe", "18h", 0.1655, 0.8345, 0.9418]], "relaxed_in": "r²SCAN", "starting_structure": "a calculated one from the Alexandria database"}, "values": {"log_moment_slope_with_log_volume": 0.73, "hydrostatic_bulk_modulus_GPa": 109}, "ground_state": {"method": "r²SCAN", "program": "dft", "energy_above_hull_meV_per_atom": 26, "magnetic_order": "ferrimagnetic"}, "notes_on_the_results": {"notes": ["With 2% less and more volume (steps of 0.02 in ln V), and the shape and atoms relaxed, in the same magnetic order, the pressure changes by +2.28 and −2.07 GPa, which is a bulk modulus of 109 GPa. Each 1% of volume changes a by 0.36% and c by 0.27%.", "The integral of the spin density's size, which is 2.45 μB per atom, changes by −1.46% when squeezed and by +1.45% when stretched, so d ln m/d ln V is 0.73. The net moment changes by −0.169 and +0.177 μB per formula unit."]}, "run_times": {"this_property": ["r²SCAN relaxation in a fixed cell, 5 runs (18 atoms, 392 k-points, spin-polarised): from 36 s (1 step) to 2.6 min (3 steps) on 16 vCPUs (Intel Xeon), summing to 6.4 min."]}}